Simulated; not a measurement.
{"formula": "SrBe2H6", "space_group": "C2/m", "property": "band gap", "method": {"name": "HSE06, without phonons or spin–orbit coupling, but for the values that name the coupling", "program": "dft", "known_error": "In our tests on crystals other than halides to which it gave 4 to 6 eV, HSE06 missed 14 measured band gaps by 0.4 eV on average, nearly always too narrow, and 28 edges of absorption by as much, either way."}, "notes": ["HSE06's band edges were sought on its k-mesh, at points where the ground state's bands lie at or near their edges, and where its own levels pointed to a narrower gap. So a place that symmetry doesn't fix is usually taken from those bands, and is only rough.", "Coordinates of k are in the reciprocal axes of the conventional cell."], "values": {"band_gap_eV": 4.17, "gap_type": "indirect", "valence_top_at": "near k = (0.24, 0.19, 0.17)", "conduction_bottom_at": "Γ", "least_direct_gap_eV": 4.85, "least_direct_gap_at": "near k = (0.09, 0.01, 0.03)", "band_gap_with_spin_orbit_eV": 4.17}, "structure": {"cell": {"a": 5.149, "b": 7.536, "c": 4.509, "beta": 100.33}, "sites": [["Sr", "2a", 0, 0, 0], ["Be", "4h", 0, 0.3628, 0.5], ["H", "4i", 0.3114, 0, 0.5687], ["H", "8j", 0.1268, 0.2788, 0.761]], "relaxed_in": "r²SCAN", "starting_structure": "a calculated one from the Alexandria database"}, "ground_state": {"method": "r²SCAN", "program": "dft", "energy_above_hull_meV_per_atom": 41, "band_gap_eV": 3.54, "magnetic_order": "none"}, "notes_on_the_results": {"notes": ["Spin–orbit coupling doesn't change the gap in r²SCAN on this structure, and so is taken not to change HSE06's."]}, "run_times": {"this_property": ["HSE06 single point with band energies (9 atoms, 4×4×4 k-mesh, bands at 4 k-points): 4 s on 16 vCPUs (AMD EPYC).", "r²SCAN+SOC single point with band energies (9 atoms, 5×5×5 k-mesh, with a search for the band edges over many further k-points): 7 s on 16 vCPUs (Intel Xeon).", "Together these used 2.9 vCPU-minutes.", "Of these, the runs added for a study of the band edges with spin–orbit coupling (methods run: r²SCAN+SOC) used 1.9 vCPU-minutes.", "A calculation may also rest on runs that weren't added for it."]}}